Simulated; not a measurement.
{"formula": "SrSnS3", "space_group": "Pnma", "property": "Bader charges", "method": {"name": "r²SCAN, with Bader's analysis of the density", "program": "our DFT code", "known_error": "In our tests on over 100 crystals, our DFT code's and VASP's mean charges of an element differed by 0.01 e in the median, and by about 0.3 e at most, in perchlorates, where our DFT code's match a calculation with all the electrons."}, "notes": ["Sites are numbered by element in the order of the structure's list, and are given only where an element's atoms differ by 0.05 e or more.", "A Bader charge is not an oxidation state: in a salt it's usually smaller, and in an alloy it also counts how the atoms share the space.", "Our own script averages the atoms' charges, and gives any maximum of the density on a bond between two like atoms of a non-metal or metalloid to those atoms.", "The values leave out spin–orbit coupling.", "The remaining notes are on the crystal's structure and ground state.", "The gap in r²SCAN is typically 20 to 30% too narrow, by our tests."], "values": {"mean_charges_e": {"Sr": 1.56, "Sn": 1.68, "S": -1.08}, "charges_of_unlike_sites_e": {"S1": -1.19, "S2": -1.06, "S3": -0.99}, "mean_basin_volumes_Å3": {"Sr": 18.5, "Sn": 14.8, "S": 27.2}}, "structure": {"cell": {"a": 8.33, "b": 3.889, "c": 14.182}, "sites": [["Sr", "4c", 0.0766, 0.25, 0.177], ["Sn", "4c", 0.3275, 0.25, 0.9423], ["S", "4c", 0.203, 0.25, 0.7852], ["S", "4c", 0.3473, 0.25, 0.505], ["S", "4c", 0.4739, 0.25, 0.1043]], "relaxed_in": "r²SCAN", "starting_structure": "a calculated one from the Materials Project"}, "ground_state": {"method": "r²SCAN", "program": "our DFT code", "energy_above_hull_meV_per_atom": 4, "magnetic_order": "none"}, "run_times": {"this_property": ["Our DFT code, r²SCAN single point with Bader charges (20 atoms, 84 k-points): 36 s on 4 vCPUs (Intel Xeon)."]}}